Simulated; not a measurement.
{"material": "amorphous Be₂Ta₂O₇ on 4H-SiC", "family": "amorphous insulators on GaN and silicon carbide", "design": {"channel": "4H-SiC", "host": "Be", "guest": "Ta", "share": 0.5, "nitrogen": 0}, "what": "one cell of amorphous Be₂Ta₂O₇", "formula": "Be20Ta20O70", "method": "Quenched from the melt with the learned potential PET-MAD, which also gave the vibrations, and relaxed with its cell in r²SCAN (our DFT code). The gap with vibrations is from one snapshot, so its difference from the gap at rest is noisy. A gap is at Γ. It passes over one filled level for every 20 anions, and up to as many empty ones that are spread over fewer than ten atoms. The optical permittivity is from r²SCAN in VASP.", "check_against_measurements": {"summary": "Barriers for holes were compared with 18 photoemission values from three groups, mostly of simple oxides on GaN. A change of insulator within one group's values was 0.63 eV off, against 1.03 eV for predicting no change, but among the metal oxides alone it was hardly better than predicting no change. Barriers for electrons failed the same check (1.6 eV off, no better than no change), and oxynitrides, the interface's own dipole and the other properties are unchecked.", "properties": {"barrier for holes": {"bar": "missed, with an error in a change of 0.63 eV, where 0.5 was allowed and predicting no change gives 1.03", "least_change_taken_as_resolved": "0.65 eV"}}, "failed": {"barrier for electrons": "an error in a change of 1.63 eV, against a bar of 0.50 and 1.60 for predicting no change"}}, "known_limit": "Against 12 measured cases on GaN and SiC, ten of this method's conduction edges were within about 0.8 eV, as often high as low. MgO's was about 3 eV too low, and that of an oxide of Al and Ti 1.5 eV too high. So a change in the barrier for electrons between insulators was no better than predicting none.", "caveats": ["By our own rule, a cell is partly crystallised if its cations' strongest Bragg peak is over half a perfect crystal's. Glassy ones have 0.15 to 0.4 of it, and some lie between.", "The hybrid's gaps of these glasses can miss those of real films by about 2 eV either way. Silica's is 9.9 eV against a measured 8.9 (Afanas'ev and Stesmans, 2000), and MgO's barriers on GaN are 2.3 eV for holes and 0.1 for electrons, against a measured 1.2 and 2.8 (Supardan and colleagues, 2019)."], "quench_ps": 14.7, "partly_crystallised": false, "density_g_cm3": 5.588, "optical_permittivity_zz": 3.366, "gap_ev": {"r2scan": 4.167, "hse06": 5.288, "dielectric_dependent_pbe0": 6.513, "dielectric_dependent_pbe0_with_vibrations": 6.154}, "cations": {"Be": {"anions_around": 3.35, "median_bond_angstrom": 1.579}, "Ta": {"anions_around": 5.55, "median_bond_angstrom": 1.965}}, "largest_force_left_ev_angstrom": 0.022, "structure_from_learned_potential": {"lattice_angstrom": [[11.337, 0.0, 0.0], [0.0, 11.337, 0.0], [0.0, 0.0, 11.337]], "sites_fractional": [["Be", 0.1088, 0.3533, 0.0253], ["O", 0.6435, 0.418, 0.4301], ["O", 0.3801, 0.618, 0.7731], ["Ta", 0.7365, 0.6083, 0.0562], ["O", 0.5279, 0.162, 0.0669], ["Ta", 0.0349, 0.877, 0.309], ["O", 0.8977, 0.0315, 0.7537], ["O", 0.8514, 0.5603, 0.4178], ["Ta", 0.144, 0.1048, 0.9205], ["O", 0.9951, 0.83, 0.7001], ["O", 0.2859, 0.0674, 0.0119], ["O", 0.7028, 0.8321, 0.3693], ["O", 0.1683, 0.97, 0.3322], ["Ta", 0.869, 0.0702, 0.917], ["O", 0.9909, 0.1844, 0.9079], ["Be", 0.7191, 0.5303, 0.4243], ["O", 0.1881, 0.5074, 0.3349], ["Ta", 0.3073, 0.4758, 0.2008], ["O", 0.76, 0.464, 0.9915], ["O", 0.8361, 0.8884, 0.9459], ["Ta", 0.2964, 0.5266, 0.6439], ["O", 0.4571, 0.511, 0.5715], ["O", 0.7923, 0.7304, 0.5623], ["Ta", 0.4568, 0.2542, 0.6849], ["O", 0.1002, 0.7296, 0.3671], ["Be", 0.2347, 0.778, 0.1293], ["O", 0.0572, 0.7353, 0.9053], ["Be", 0.1848, 0.0503, 0.4686], ["O", 0.7666, 0.2833, 0.1297], ["Ta", 0.0236, 0.6669, 0.744], ["O", 0.5721, 0.8108, 0.6071], ["O", 0.5944, 0.7304, 0.0702], ["Ta", 0.3818, 0.2076, 0.0108], ["Be", 0.7483, 0.6141, 0.7799], ["Ta", 0.6233, 0.9577, 0.6434], ["O", 0.6359, 0.9628, 0.0457], ["Be", 0.8409, 0.3681, 0.0527], ["Be", 0.8801, 0.5688, 0.2861], ["O", 0.1577, 0.5693, 0.7504], ["O", 0.9767, 0.3862, 0.0572], ["O", 0.9564, 0.0556, 0.2995], ["O", 0.7305, 0.1535, 0.9328], ["Be", 0.1262, 0.6211, 0.2795], ["O", 0.5189, 0.9606, 0.3407], ["O", 0.1196, 0.9812, 0.5775], ["Ta", 0.944, 0.1866, 0.4015], ["Be", 0.8873, 0.6423, 0.5192], ["O", 0.3334, 0.36, 0.7012], ["O", 0.3397, 0.8578, 0.1944], ["O", 0.1345, 0.1837, 0.4412], ["Be", 0.6815, 0.305, 0.3686], ["Be", 0.8563, 0.0049, 0.2087], ["O", 0.4393, 0.5552, 0.1208], ["Be", 0.6505, 0.945, 0.315], ["O", 0.8587, 0.0724, 0.0886], ["O", 0.2484, 0.6441, 0.5411], ["Be", 0.1984, 0.9634, 0.6909], ["O", 0.4277, 0.2163, 0.8529], ["O", 0.259, 0.6513, 0.1976], ["O", 0.6562, 0.5862, 0.685], ["O", 0.044, 0.9752, 0.9691], ["Ta", 0.6907, 0.1416, 0.1114], ["Ta", 0.1541, 0.3539, 0.4141], ["O", 0.9352, 0.8764, 0.45], ["O", 0.3748, 0.1345, 0.2534], ["O", 0.678, 0.9478, 0.7959], ["O", 0.1813, 0.4202, 0.5584], ["O", 0.0025, 0.5748, 0.2243], ["Ta", 0.4371, 0.2745, 0.3411], ["Be", 0.659, 0.686, 0.5847], ["O", 0.4359, 0.4485, 0.3352], ["O", 0.1935, 0.0743, 0.7721], ["O", 0.7929, 0.2367, 0.3923], ["O", 0.5778, 0.3559, 0.6946], ["O", 0.7588, 0.5724, 0.215], ["Ta", 0.654, 0.8515, 0.9344], ["O", 0.6203, 0.6241, 0.4557], ["Be", 0.6132, 0.7321, 0.3753], ["Be", 0.1262, 0.6722, 0.4924], ["O", 0.7079, 0.688, 0.8912], ["Be", 0.0348, 0.4835, 0.1333], ["O", 0.259, 0.8542, 0.747], ["Be", 0.5262, 0.5045, 0.4437], ["O", 0.4307, 0.2532, 0.5013], ["O", 0.8818, 0.6815, 0.0469], ["O", 0.5216, 0.0896, 0.649], ["O", 0.1688, 0.4537, 0.1016], ["Ta", 0.3612, 0.9849, 0.3181], ["O", 0.1947, 0.2627, 0.9702], ["O", 0.1053, 0.8174, 0.144], ["Ta", 0.9494, 0.9643, 0.6114], ["O", 0.5884, 0.242, 0.2862], ["O", 0.3104, 0.7528, 0.0037], ["O", 0.4952, 0.8355, 0.8656], ["O", 0.3217, 0.0223, 0.4717], ["Ta", 0.443, 0.7169, 0.1525], ["O", 0.8845, 0.5927, 0.7728], ["O", 0.9388, 0.1267, 0.5514], ["Be", 0.7926, 0.8375, 0.4733], ["O", 0.7672, 0.9626, 0.5599], ["O", 0.0165, 0.6434, 0.5689], ["Be", 0.5681, 0.4894, 0.6574], ["O", 0.9076, 0.8725, 0.1922], ["O", 0.9974, 0.3482, 0.3646], ["O", 0.7232, 0.0374, 0.2478], ["Ta", 0.9789, 0.8185, 0.0236], ["O", 0.2685, 0.3167, 0.2938], ["O", 0.504, 0.7199, 0.2971], ["Ta", 0.3516, 0.7625, 0.8431], ["O", 0.3775, 0.344, 0.1061]]}, "structure_after_r2scan": {"lattice_angstrom": [[11.27, 0.087, 0.094], [0.087, 11.406, -0.261], [0.094, -0.261, 11.38]], "sites_fractional": [["Be", 0.1076, 0.3501, 0.028], ["O", 0.6458, 0.4205, 0.4172], ["O", 0.3829, 0.6222, 0.769], ["Ta", 0.7389, 0.6105, 0.0519], ["O", 0.527, 0.1582, 0.0637], ["Ta", 0.0348, 0.8765, 0.3081], ["O", 0.8933, 0.0315, 0.7587], ["O", 0.8521, 0.562, 0.4117], ["Ta", 0.1443, 0.0996, 0.9242], ["O", 0.9975, 0.8324, 0.6973], ["O", 0.2936, 0.064, 0.0021], ["O", 0.7039, 0.8311, 0.3707], ["O", 0.1667, 0.9697, 0.336], ["Ta", 0.8679, 0.068, 0.9245], ["O", 0.9893, 0.1805, 0.9195], ["Be", 0.7202, 0.5318, 0.4185], ["O", 0.1817, 0.5071, 0.3347], ["Ta", 0.3075, 0.4733, 0.2009], ["O", 0.7598, 0.461, 0.995], ["O", 0.8369, 0.8872, 0.9457], ["Ta", 0.3001, 0.5305, 0.6381], ["O", 0.4627, 0.5104, 0.5673], ["O", 0.7928, 0.7327, 0.561], ["Ta", 0.4604, 0.2597, 0.6804], ["O", 0.1037, 0.7331, 0.3671], ["Be", 0.2349, 0.772, 0.1301], ["O", 0.0606, 0.7387, 0.8995], ["Be", 0.1811, 0.0529, 0.4734], ["O", 0.7646, 0.2855, 0.1369], ["Ta", 0.0245, 0.671, 0.7374], ["O", 0.5691, 0.8112, 0.6092], ["O", 0.592, 0.7283, 0.0678], ["Ta", 0.3846, 0.2054, 0.0025], ["Be", 0.7503, 0.6176, 0.7734], ["Ta", 0.6194, 0.9574, 0.6487], ["O", 0.6357, 0.9599, 0.0535], ["Be", 0.8381, 0.3666, 0.0586], ["Be", 0.8786, 0.5788, 0.2813], ["O", 0.1605, 0.5749, 0.7442], ["O", 0.9748, 0.3858, 0.0617], ["O", 0.9554, 0.0541, 0.3038], ["O", 0.7288, 0.1521, 0.9434], ["Be", 0.1267, 0.6224, 0.2776], ["O", 0.5184, 0.9582, 0.3471], ["O", 0.118, 0.9819, 0.5789], ["Ta", 0.9419, 0.1857, 0.4096], ["Be", 0.8894, 0.6443, 0.5148], ["O", 0.3364, 0.3662, 0.6982], ["O", 0.3386, 0.8528, 0.1987], ["O", 0.1322, 0.1861, 0.4443], ["Be", 0.684, 0.3031, 0.3608], ["Be", 0.8531, 0.0044, 0.2136], ["O", 0.4403, 0.5494, 0.1228], ["Be", 0.6513, 0.9436, 0.3205], ["O", 0.8547, 0.0713, 0.0967], ["O", 0.2535, 0.6444, 0.5366], ["Be", 0.1966, 0.9606, 0.6908], ["O", 0.4326, 0.2238, 0.8476], ["O", 0.2569, 0.6477, 0.1991], ["O", 0.6593, 0.5883, 0.6786], ["O", 0.046, 0.9729, 0.9742], ["Ta", 0.6875, 0.1437, 0.1237], ["Ta", 0.1506, 0.3547, 0.4113], ["O", 0.9332, 0.8769, 0.4499], ["O", 0.3744, 0.1285, 0.2609], ["O", 0.6717, 0.9493, 0.8017], ["O", 0.1883, 0.4219, 0.5534], ["O", 0.0024, 0.5825, 0.2215], ["Ta", 0.4368, 0.2733, 0.3371], ["Be", 0.6588, 0.6883, 0.5822], ["O", 0.4332, 0.4472, 0.3342], ["O", 0.1892, 0.0734, 0.7726], ["O", 0.7882, 0.2311, 0.3984], ["O", 0.5831, 0.3587, 0.6887], ["O", 0.7593, 0.5892, 0.2114], ["Ta", 0.6518, 0.8525, 0.9343], ["O", 0.6199, 0.6259, 0.4526], ["Be", 0.6154, 0.7308, 0.3729], ["Be", 0.131, 0.6725, 0.4868], ["O", 0.7095, 0.6883, 0.8899], ["Be", 0.0347, 0.4869, 0.1314], ["O", 0.2564, 0.8545, 0.7496], ["Be", 0.5274, 0.5054, 0.4383], ["O", 0.4389, 0.2556, 0.4956], ["O", 0.8871, 0.6789, 0.0395], ["O", 0.5197, 0.0913, 0.6481], ["O", 0.1692, 0.4518, 0.1013], ["Ta", 0.3608, 0.9823, 0.3247], ["O", 0.196, 0.2574, 0.9748], ["O", 0.105, 0.8143, 0.1435], ["Ta", 0.9474, 0.9654, 0.6135], ["O", 0.591, 0.2366, 0.2777], ["O", 0.3095, 0.7454, 0.0059], ["O", 0.4911, 0.8357, 0.8702], ["O", 0.3185, 0.0249, 0.4781], ["Ta", 0.4435, 0.7119, 0.1532], ["O", 0.8867, 0.5961, 0.7652], ["O", 0.9351, 0.125, 0.5561], ["Be", 0.7922, 0.8377, 0.4749], ["O", 0.7648, 0.9613, 0.5662], ["O", 0.0195, 0.643, 0.5614], ["Be", 0.5725, 0.4902, 0.6518], ["O", 0.9058, 0.8727, 0.1931], ["O", 0.9914, 0.3451, 0.3701], ["O", 0.7202, 0.0364, 0.2554], ["Ta", 0.9782, 0.8182, 0.0227], ["O", 0.2675, 0.314, 0.2915], ["O", 0.5062, 0.719, 0.2957], ["Ta", 0.3474, 0.7643, 0.8457], ["O", 0.3789, 0.3391, 0.1078]]}, "run_times": ["r²SCAN and HSE06 on the channel's crystal in our DFT code (8 atoms): 8 s on 16 vCPUs (Intel Xeon).", "melt, quench and vibrations of the glass with PET-MAD, 6 runs (110 atoms): 1,181 to 3,179 s each on 4 vCPUs (AMD EPYC, Intel Xeon).", "r²SCAN relaxation of the glass in our DFT code, 6 runs (110 atoms): 138 to 606 s each on 16 vCPUs (AMD EPYC, Intel Xeon).", "levels of the glass in our DFT code, once with HSE06 and twice with dielectric-dependent PBE0, 6 runs (110 atoms): 315 to 373 s each on 16 vCPUs (AMD EPYC, Intel Xeon).", "melt and quench of the insulator on the channel with PET-MAD, 10 runs (290 atoms): 1,152 to 1,842 s each on 16 vCPUs (AMD EPYC, Intel Xeon).", "r²SCAN relaxation of the stack in our DFT code, 10 runs (386 atoms): 238 to 728 s each on 16 vCPUs (Intel Xeon)."]}